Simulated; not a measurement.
{"formula": "Mg2Ti3VS8", "space_group": "Cm", "property": "Bader charges", "method": {"name": "r²SCAN, with Bader's analysis of the density", "program": "our DFT code", "known_error": "In our tests on over 100 crystals, our DFT code's and VASP's mean charges of an element differed by 0.01 e in the median, and by about 0.3 e at most, in perchlorates, where our DFT code's match a calculation with all the electrons."}, "notes": ["A Bader charge is not an oxidation state: in a salt it's usually smaller, and in an alloy it also counts how the atoms share the space.", "Our own script averages the atoms' charges, and gives any maximum of the density on a bond between two like atoms of a non-metal or metalloid to those atoms.", "Electrons between the atoms, as in an electride, count as an atom's unless the density has a maximum there.", "The remaining notes are on the crystal's structure and ground state.", "Without a U, r²SCAN can turn an insulating sulfide or selenide with moments into a metal, as r²SCAN did GaV₄S₈ in our tests, though most such metals had no gap in HSE06 either.", "r²SCAN can give a metal moments that are too large, or that the real one lacks, and can choose the wrong order."], "structure": {"cell": {"a": 12.583, "b": 7.287, "c": 7.328, "beta": 125.25}, "sites": [["Mg", "2a", 0, 0, 0], ["Mg", "2a", 0.2491, 0, 0.7451], ["Ti", "2a", 0.6102, 0, 0.3857], ["Ti", "4b", 0.3577, 0.2641, 0.36], ["V", "2a", 0.6198, 0, 0.8675], ["S", "2a", 0.3686, 0, 0.1481], ["S", "2a", 0.3763, 0, 0.5974], ["S", "2a", 0.8543, 0, 0.5979], ["S", "2a", 0.8608, 0, 0.1267], ["S", "4b", 0.1031, 0.261, 0.6096], ["S", "4b", 0.1216, 0.2791, 0.1304]], "relaxed_in": "r²SCAN", "starting_structure": "a calculated one from the Materials Project"}, "values": {"mean_charges_e": {"Mg": 1.67, "Ti": 1.79, "V": 1.43, "S": -1.27}, "mean_basin_volumes_Å3": {"Mg": 6.3, "Ti": 9.6, "V": 10.7, "S": 27.8}}, "ground_state": {"method": "r²SCAN", "program": "our DFT code", "energy_above_hull_meV_per_atom": 57, "magnetic_order": "ferromagnetic"}, "notes_on_the_results": {"notes": ["The remaining notes are on the crystal's structure and ground state.", "The crystal's relaxation began in space group R-3m with 14 atoms in the primitive cell, and didn't keep that symmetry."]}, "run_times": {"this_property": ["Our DFT code, r²SCAN single point with Bader charges (28 atoms, 192 k-points, spin-polarised): 3.5 min on 16 vCPUs (Intel Xeon)."]}}